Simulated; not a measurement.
{"formula": "Sr3LaMn2W2O12", "space_group": "P1", "property": "piezoelectric response", "method": {"name": "r²SCAN+U (U = 1.7 eV on Mn and 3 eV on W), from the Berry phases and stresses of strained cells, the Born charges and the vibrations at Γ, at 0 K, with those charges from Berry phases, and with the electronic permittivity in HSE06, in its magnetic order", "program": "dft", "known_error": "In our tests of r²SCAN on three crystals like wurtzite, d₃₃ was 2 to 20% from the measured one, and a soft crystal's coefficients, or those whose electrons' and atoms' parts largely cancel, can be much further off; none of those tests was on a magnet."}, "notes": ["Perturbation theory here doesn't take r²SCAN with spin, so the electronic permittivity, on which k² and g rest in part, is HSE06's. In our tests HSE06's electronic permittivity was 5% below the measured one in MnO, and 7 to 25% below PBEsol+U's in four oxides.", "The coefficients are the independent ones of one domain, in Voigt's notation, with x along a and y in the plane of a and b. e is for a held strain, and d for a free crystal. Both change sign in the inverted crystal.", "The values leave out spin–orbit coupling.", "The remaining notes are on the crystal's structure and ground state.", "The gap in r²SCAN+U may be too narrow, but a U on Mo or W can also open a gap in a crystal that is really a metal.", "The magnetic orders were compared without spin–orbit coupling, which is strong on W, and can change which is lowest.", "r²SCAN+U can choose the wrong magnetic order, or give one to a crystal that really has none."], "caution": "The crystal's structure or ground state is in some doubt; see the notes after the results.", "values": {"largest_longitudinal_e_C_per_m2": 0.43, "largest_longitudinal_d_pC_per_N": 2.8, "largest_shear_d_pC_per_N": 5.1, "size_of_hydrostatic_d_pC_per_N": 1.4, "largest_longitudinal_g_mV_m_per_N": 12.4, "largest_thickness_coupling_k2_percent": 0.4, "largest_shear_thickness_coupling_k2_percent": 0.7, "largest_clamped_film_e31f_C_per_m2": 0.32, "largest_harvesting_figure_GPa": 0.43, "e_C_per_m2": {"e11": -0.04, "e12": 0.08, "e13": -0.01, "e14": -0.1, "e15": -0.07, "e16": -0.21, "e21": -0.21, "e22": -0.18, "e23": -0.17, "e24": 0.14, "e25": 0.02, "e26": 0.05, "e31": -0.08, "e32": 0.09, "e33": -0.03, "e34": -0.15, "e35": 0.07, "e36": -0.05}, "d_pC_per_N": {"d11": -0.5, "d12": 0.9, "d13": -0.2, "d14": -1.5, "d15": -0.9, "d16": -3.7, "d21": -0.5, "d22": -0.6, "d23": -0.3, "d24": 1.9, "d25": 0.3, "d26": 1.0, "d31": -0.9, "d32": 1.1, "d33": -0.2, "d34": -2.1, "d35": 1.2, "d36": -1.0}}, "structure": {"cell": {"a": 5.673, "b": 5.705, "c": 8.063, "alpha": 90.16, "beta": 89.86, "gamma": 90.68}, "sites": [["Sr", "1a", 0, 0, 0], ["Sr", "1a", 0.0194, 0.0764, 0.4974], ["Sr", "1a", 0.5084, 0.5668, 0.4946], ["La", "1a", 0.5083, 0.5009, 0.006], ["Mn", "1a", 0.0082, 0.5382, 0.7461], ["Mn", "1a", 0.5085, 0.0341, 0.2504], ["W", "1a", 0.0109, 0.5376, 0.2497], ["W", "1a", 0.5071, 0.0374, 0.7474], ["O", "1a", 0.0924, 0.5533, 0.0033], ["O", "1a", 0.2006, 0.8121, 0.2829], ["O", "1a", 0.2348, 0.8446, 0.7152], ["O", "1a", 0.2915, 0.3341, 0.2784], ["O", "1a", 0.3196, 0.3123, 0.7162], ["O", "1a", 0.4392, 0.0584, 0.9839], ["O", "1a", 0.5809, 0.0219, 0.5167], ["O", "1a", 0.6951, 0.7625, 0.7918], ["O", "1a", 0.7208, 0.7372, 0.2055], ["O", "1a", 0.7765, 0.2385, 0.7888], ["O", "1a", 0.8055, 0.2738, 0.204], ["O", "1a", 0.9426, 0.5202, 0.4909]], "relaxed_in": "r²SCAN+U (U = 1.7 eV on Mn and 3 eV on W)", "starting_structure": "a calculated one from the Materials Project"}, "ground_state": {"method": "r²SCAN+U", "program": "dft", "energy_above_hull_meV_per_atom": 12, "magnetic_order": "antiferromagnetic"}, "notes_on_the_results": {"notes": ["Elastic constants, with the atoms free and no field: C₁₁ = 225, C₁₂ = 104, C₁₃ = 113, C₂₂ = 198, C₂₃ = 102, C₃₃ = 224, C₄₄ = 76.3, C₅₅ = 68.1 and C₆₆ = 57.9 GPa, among others.", "The longitudinal e is largest in size along (x, y, z) = (0.40, −0.76, 0.51), at +0.43 C/m². Of that, −0.02 comes from the electrons with the atoms held, and +0.45 from the atoms' shifts.", "A plate's most nearly longitudinal thickness vibration has a coupling k² of up to 0.4%, with the plate's normal along (x, y, z) = (0.36, −0.79, 0.49). Along it, the static permittivity with the cell held is 25.8, and the stiffness against stretching is 210 GPa. A shear thickness vibration's k² is up to 0.7%, with the normal along (x, y, z) = (0.74, −0.27, 0.62). Its motion is along (x, y, z) = (0.18, 0.97, 0.15), with an e of 0.29 C/m² in size and a stiffness at zero field of 59.1 GPa. The static permittivity along that normal is 24.7.", "In a film that its substrate holds in the plane, the transverse coefficient e₃₁,f, which is the charge on its faces for a stretch in the plane, is up to 0.32 C/m² in size, with the film's normal along (x, y, z) = (0.63, −0.72, 0.28). With that normal, e₃₁,f is −0.32 C/m² for a stretch along (x, y, z) = (0.51, 0.66, 0.55), against −0.04 for one across that. Of the −0.32, −0.01 comes from the electrons with the atoms held, and −0.31 from the atoms' shifts, to which the vibration at 557 cm⁻¹ (98% O, by kinetic energy) gives −0.37. The harvesting figure e₃₁,f²/ε is up to 0.43 GPa, with the normal along (x, y, z) = (0.60, −0.72, 0.33), where the film's relative permittivity is 26.4.", "In size, the largest longitudinal d is 2.8 pC/N, along (x, y, z) = (0.45, −0.75, 0.49). The largest voltage coefficient g of a plate with electrodes on its faces, which is d over the free crystal's permittivity, both along its normal, is 12.4 mV m/N, along (x, y, z) = (0.42, −0.73, 0.54). The largest shear coefficient of any cut is 5.1 pC/N in size, with the field along (x, y, z) = (0.83, −0.24, 0.51), and the shear in a plane that contains the field. The hydrostatic coefficient, which is the polarisation that an equal pressure on all sides gives, is 1.4 pC/N in size.", "For comparison, the crystal was relaxed again and calculated wholly in PBEsol, with a U of 3.9 eV on Mn and 6.2 eV on W. Its volume there is 0.8% smaller. Its gap on the k-mesh is then 1.88 eV. That gives a largest longitudinal e of 0.41 C/m² and d of 2.7 pC/N. That relaxation, and any run in PBEsol with phonons or Berry phases, count in this record's times, but not in its values.", "The remaining notes are on the crystal's structure and ground state.", "The lowest calculated mixture of competing phases rests on the fitted energy of W, with which that metal's compounds are usually off by 0.1 eV for each of its atoms, and seldom by over 0.3. Alloys and other metal-rich compounds of W are left out in r²SCAN+U, and one of them might lower the mixture."]}, "run_times": {"this_property": ["r²SCAN+U finite-difference Γ-point phonons with their ground state (40 atoms, 48 k-points, spin-polarised): 3.1 h on 16 vCPUs (AMD EPYC).", "r²SCAN+U single point with Berry-phase polarisation, 134 runs (40 atoms, spin-polarised): from 2.1 min (80 k-points) to 8.2 min (5×5×5 k-mesh) on 16 vCPUs, summing to 8.3 h.", "HSE06 single point (40 atoms, 16 k-points, spin-polarised): 30 min on 16 vCPUs (AMD EPYC).", "HSE06 DFPT permittivity and Born charges with their ground state (40 atoms, 16 k-points, further k-points of its own for the field's response, spin-polarised): 26 min on 32 vCPUs (Intel Xeon).", "PBEsol+U single point, 3 runs (40 atoms, spin-polarised): from 22 s (16 k-points) to 67 s (90 k-points) on 16 vCPUs (AMD EPYC), summing to 1.9 min.", "PBEsol+U search for the lowest filling of the orbitals (40 atoms, 8 k-points, spin-polarised, light settings): 1.9 min on 16 vCPUs (AMD EPYC).", "PBEsol+U relaxation (40 atoms, 16 k-points, spin-polarised, 8 steps): 42 s on 16 vCPUs (AMD EPYC).", "PBEsol+U single point with band energies, 2 runs (40 atoms, 90 k-points, spin-polarised): 3.0 min (bands at 79 k-points) and 3.8 min (bands at 36 k-points) on 16 vCPUs.", "PBEsol+U DFPT Γ-point phonons, permittivity and Born charges with their ground state (40 atoms, 36 k-points, further k-points of its own for the field's response, spin-polarised): 43 min on 16 vCPUs (AMD EPYC).", "PBEsol+U single point with Berry-phase polarisation, 13 runs (40 atoms, 80 k-points, spin-polarised): 1.8 to 3.7 min each on 16 vCPUs, summing to 30 min.", "Together these used 226 vCPU-hours."]}}